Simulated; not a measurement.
{"formula": "TiCoIrPt", "space_group": "Pmmm", "property": "altermagnetism and spin splitting", "method": {"name": "r²SCAN", "program": "dft", "known_error": "Its classing of a given order agreed with a second analysis for all 137 antiferromagnets in our tests, so it is as sure as the calculated order and structure."}, "notes": ["The values leave out spin–orbit coupling.", "The remaining notes are on the crystal's structure and ground state.", "r²SCAN can give a metal moments that are too large, or that the real one lacks, and can choose the wrong order."], "structure": {"cell": {"a": 3.671, "b": 3.872, "c": 3.886}, "sites": [["Ti", "1a", 0, 0, 0], ["Co", "1g", 0, 0.5, 0.5], ["Ir", "1f", 0.5, 0.5, 0], ["Pt", "1d", 0.5, 0, 0.5]], "relaxed_in": "r²SCAN", "starting_structure": "a calculated one from the Alexandria database"}, "values": {"is_altermagnet": false, "largest_spin_moment_within_a_sphere_μB": 1.74}, "ground_state": {"method": "r²SCAN", "program": "dft", "energy_above_hull_meV_per_atom": 0, "magnetic_order": "antiferromagnetic"}, "notes_on_the_results": {"notes": ["In the calculated order, spins are parallel out to 3.67 Å, and opposed in all of the Co–Co pairs at 3.88 Å and in all at 5.34 Å. The real crystal's pattern can be another.", "It isn't an altermagnet, since a translation takes one spin's atoms to the other's, which makes the two spins' bands the same at every k-point. None of the orders that were searched is one."]}}